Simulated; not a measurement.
{"material": "amorphous Sn₇₇Ga₁₂In₁₁ oxide", "family": "amorphous oxide semiconductors", "design": {"base": "Sn", "second": "In", "second_percent": 11, "third": "Ga", "third_percent": 12, "fourth": null, "fourth_percent": 0}, "nominal_atomic_percent": {"Ga": 4.16, "In": 3.81, "O": 65.34, "Sn": 26.69}, "method": "One cell of this glass, which learned potentials quenched from the melt and DFT then relaxed. One cell's values scatter about the glass's. Springs kept the hot anions from pairing. So fast a quench leaves more disorder than a real glass has, and the composition may really crystallise or unmix. VASP then calculated the cells in r²SCAN+rVV10 at one k-point, without spin. A cell counts as relaxed if no force is over 0.15 eV/Å. A learned potential proposes how the ions follow a strain or a field, and directions in which it slides are pinned. That can leave one cell's modulus a fifth too high. The moduli are Voigt's averages, an upper bound. Neighbours are counted within 1.32 times the cation's usual distance to its three nearest anions, and their means are over the cations. The mean bond length averages each kind of bond's median. The formation energy is from the elements' crystals and molecules, whose runs had their own cutoff and k-meshes, with no correction. The electrons' responses are plain r²SCAN's. ε∞ is from our DFT code, by perturbation theory on a 3×3×3 mesh, with the cells as VASP had relaxed them. The ions' part of κ is VASP's, with Born charges from a finite field at one k-point. The spectrum is VASP's, of independent electrons on a 3×3×3 mesh, with the empty bands raised by HSE06's shift. Tauc's line is fitted where α is 30,000 to 200,000 per cm, and no gap is given where it ends well below the cells' lowest transitions. The index is at 633 nm, from our DFT code's ε∞, with that spectrum's dispersion.", "check_against_measurements": {"summary": "Against measurements on dense films and bulk glasses of oxides and oxynitrides, this method's mean error, and its root-mean-square error in a change, were: density 1% low and 5% (45 cases); Young's modulus 18% low and 21% (29 cases); index 1% high and 3% (34 cases); dielectric constant κ 3% low and 37% (76 cases); Tauc gap 13% low and 23% (31 cases, and 1 with no value). Over amorphous materials of all sorts, they were 1% high and 2% for 50 bond lengths, and 1% high and 13% for 53 coordination numbers. No formation energy or thermal conductivity was compared. Those cases had ε∞ from VASP's finite field at one k-point, so the index and κ with our DFT code's ε∞ haven't been compared with measurements.", "properties": {"density": {"bar": "met", "least_change_taken_as_resolved": "12%"}, "Young's modulus": {"bar": "missed, with an error in a change of 21% (23% among films), against a bar of 11% and 64% for predicting no change", "least_change_taken_as_resolved": "26%"}, "refractive index": {"bar": "missed, with an error in a change of 4.1% among films, against a bar of 3.5% and 19% for predicting no change", "least_change_taken_as_resolved": "7%"}, "dielectric constant κ": {"bar": "missed, with an error in a change of 37% (45% among films), against a bar of 15% and 90% for predicting no change", "least_change_taken_as_resolved": "57%"}, "mean bond length": {"bar": "missed, with an error in a change of 2.7% among films, against a bar of 2% and 22% for predicting no change", "least_change_taken_as_resolved": "4%"}, "mean coordination number": {"bar": "missed, with an error in a change of 13% (15% among films), against a bar of 10% and 69% for predicting no change", "least_change_taken_as_resolved": "17%"}}}, "atoms_in_the_cell": {"Ga": 4, "In": 4, "O": 66, "Sn": 27}, "density_g_per_cm3": 6.419, "youngs_modulus_gpa": 137.008, "mean_coordination": 5.686, "mean_bond_length_angstrom": 2.06, "formation_energy_ev_per_atom": -1.769, "static_dielectric_constant": 13.152, "refractive_index": 2.117, "tauc_gap_ev": 2.184, "bulk_modulus_gpa": 114.553, "shear_modulus_gpa": 52.669, "electronic_dielectric_constant": 4.246, "hse06_gap_between_levels_at_gamma_ev": 2.08, "failures": [], "structure_from_the_learned_potential": {"cubic_cell_side_angstrom": 10.903, "positions_angstrom": {"Ga": [[2.895, 9.541, 6.202], [6.531, 9.244, 2.138], [3.335, 7.633, 3.639], [6.871, 2.224, 7.213]], "In": [[0.011, 0.755, 2.713], [0.319, 8.391, 3.02], [0.755, 6.341, 5.956], [1.399, 3.505, 10.886]], "O": [[7.813, 8.838, 3.387], [8.586, 3.417, 9.993], [4.12, 6.128, 2.822], [0.124, 3.749, 9.187], [2.077, 5.492, 10.181], [9.465, 0.408, 10.205], [7.028, 0.978, 4.057], [1.96, 3.933, 4.222], [10.838, 9.936, 1.528], [1.913, 6.593, 4.233], [2.686, 2.899, 9.136], [10.278, 6.843, 4.26], [5.35, 1.267, 6.591], [6.007, 7.695, 1.288], [2.757, 3.678, 1.599], [2.106, 10.426, 8.141], [2.121, 1.015, 2.681], [1.694, 7.054, 1.733], [10.225, 10.076, 4.083], [0.172, 2.097, 0.888], [7.774, 5.983, 2.842], [1.398, 8.505, 6.268], [4.801, 6.276, 7.16], [6.934, 1.978, 0.294], [0.218, 8.549, 10.117], [4.054, 8.361, 5.13], [4.837, 6.409, 9.99], [8.727, 0.848, 6.15], [2.372, 9.136, 3.137], [8.886, 1.291, 2.355], [8.932, 3.624, 4.504], [8.35, 8.245, 9.842], [0.378, 1.716, 4.595], [5.54, 9.322, 10.049], [8.542, 3.719, 1.652], [4.32, 2.005, 3.81], [9.834, 7.508, 1.366], [6.565, 6.695, 5.287], [3.219, 0.147, 5.211], [6.485, 3.599, 5.99], [2.835, 9.637, 0.252], [0.248, 4.986, 1.381], [7.216, 5.704, 0.319], [2.743, 2.505, 6.518], [2.537, 7.906, 8.967], [7.192, 5.182, 8.786], [8.671, 2.914, 7.506], [8.617, 5.922, 6.958], [9.875, 9.722, 7.962], [10.825, 4.325, 6.514], [4.509, 0.599, 9.344], [8.658, 8.505, 5.872], [5.047, 10.022, 2.965], [9.817, 5.9, 10.178], [6.808, 7.82, 7.969], [5.655, 3.027, 8.58], [6.034, 3.78, 2.884], [7.512, 10.117, 0.795], [5.11, 4.19, 0.57], [0.104, 1.687, 7.381], [4.324, 9.329, 7.441], [6.414, 9.839, 5.542], [7.345, 0.755, 8.542], [2.178, 5.329, 7.334], [4.579, 0.97, 1.05], [10.695, 7.111, 7.795]], "Sn": [[3.607, 9.657, 9.347], [6.312, 0.295, 10.303], [2.38, 2.01, 4.515], [6.579, 5.316, 6.853], [4.515, 2.749, 1.911], [6.606, 3.849, 10.198], [0.699, 6.752, 0.027], [9.342, 4.671, 8.537], [8.371, 10.27, 4.809], [7.731, 2.746, 3.282], [5.209, 0.374, 4.74], [6.467, 7.489, 10.105], [5.573, 8.166, 6.396], [8.335, 7.105, 4.409], [9.127, 2.084, 0.499], [9.486, 9.364, 0.227], [5.878, 5.717, 1.949], [1.369, 3.462, 7.671], [1.948, 5.208, 2.72], [8.822, 7.906, 7.785], [9.94, 2.587, 5.807], [3.291, 10.483, 1.928], [9.368, 0.77, 8.184], [4.035, 1.933, 7.98], [3.384, 6.121, 8.702], [9.109, 5.586, 1.238], [0.832, 8.86, 8.188]]}}, "structure_relaxed_by_dft": {"cubic_cell_side_angstrom": 10.895, "positions_angstrom": {"Ga": [[2.886, 9.536, 6.187], [6.53, 9.237, 2.139], [3.334, 7.618, 3.634], [6.874, 2.214, 7.195]], "In": [[0.007, 0.761, 2.71], [0.316, 8.391, 3.028], [0.748, 6.333, 5.951], [1.401, 3.501, 10.876]], "O": [[7.81, 8.824, 3.394], [8.579, 3.405, 9.969], [4.115, 6.105, 2.821], [0.125, 3.748, 9.175], [2.073, 5.487, 10.182], [9.462, 0.406, 10.197], [7.026, 0.98, 4.059], [1.974, 3.93, 4.222], [10.839, 9.933, 1.53], [1.906, 6.584, 4.235], [2.7, 2.923, 9.13], [10.268, 6.831, 4.261], [5.346, 1.26, 6.589], [5.993, 7.686, 1.292], [2.758, 3.67, 1.601], [2.095, 10.426, 8.138], [2.119, 1.01, 2.675], [1.7, 7.053, 1.729], [10.215, 10.076, 4.091], [0.175, 2.09, 0.872], [7.763, 5.978, 2.849], [1.386, 8.494, 6.258], [4.802, 6.263, 7.17], [6.916, 1.988, 0.297], [0.216, 8.55, 10.107], [4.053, 8.348, 5.128], [4.839, 6.396, 9.99], [8.703, 0.854, 6.153], [2.365, 9.133, 3.145], [8.873, 1.283, 2.345], [8.94, 3.626, 4.483], [8.353, 8.224, 9.842], [0.38, 1.725, 4.589], [5.534, 9.316, 10.039], [8.546, 3.717, 1.648], [4.325, 2.004, 3.795], [9.815, 7.513, 1.376], [6.551, 6.686, 5.284], [3.216, 0.157, 5.203], [6.491, 3.59, 5.954], [2.836, 9.627, 0.25], [0.249, 4.973, 1.412], [7.219, 5.697, 0.32], [2.74, 2.502, 6.51], [2.533, 7.894, 8.952], [7.187, 5.195, 8.775], [8.669, 2.928, 7.493], [8.612, 5.916, 6.942], [9.857, 9.716, 7.957], [10.82, 4.328, 6.498], [4.494, 0.609, 9.338], [8.647, 8.498, 5.877], [5.041, 10.01, 2.968], [9.818, 5.883, 10.185], [6.801, 7.833, 7.969], [5.65, 3.047, 8.56], [6.034, 3.777, 2.868], [7.508, 10.106, 0.789], [5.099, 4.188, 0.558], [0.107, 1.681, 7.379], [4.318, 9.322, 7.44], [6.406, 9.828, 5.543], [7.339, 0.753, 8.547], [2.175, 5.325, 7.333], [4.593, 0.955, 1.049], [10.686, 7.097, 7.799]], "Sn": [[3.602, 9.651, 9.338], [6.294, 0.302, 10.305], [2.385, 2.007, 4.507], [6.571, 5.299, 6.837], [4.52, 2.743, 1.897], [6.605, 3.855, 10.185], [0.702, 6.756, 0.025], [9.34, 4.675, 8.531], [8.361, 10.26, 4.812], [7.725, 2.744, 3.275], [5.207, 0.374, 4.738], [6.462, 7.487, 10.101], [5.568, 8.16, 6.398], [8.326, 7.093, 4.416], [9.119, 2.085, 0.493], [9.48, 9.361, 0.232], [5.876, 5.71, 1.943], [1.368, 3.459, 7.659], [1.95, 5.203, 2.718], [8.814, 7.895, 7.783], [9.933, 2.59, 5.8], [3.287, 10.468, 1.928], [9.361, 0.772, 8.18], [4.035, 1.941, 7.971], [3.382, 6.108, 8.706], [9.108, 5.587, 1.251], [0.825, 8.857, 8.176]]}}, "run_times": ["r²SCAN response to a field in our DFT code, 4 runs (101 atoms): 27 to 46 s each on one H100."]}